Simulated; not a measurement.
{"formula": "K2HF", "space_group": "R-3m", "property": "relaxed structure and formation energy", "method": {"name": "r²SCAN", "program": "dft", "known_error": "On compounds other than oxides and halides in our tests, it missed measured formation enthalpies by 0.06 eV per atom and volumes by 1.6% on average. Its competing phases and elements may have used any of our builds. Put on one zero, their energies agreed within 0.13 meV per atom in nine of ten, but about one magnetic run in fifty ended in another state."}, "notes": ["A learned potential took the relaxation's first steps, and DFT finished it. No distortion of lower symmetry was looked for, except any that an order of spins or orbitals brings, so the crystal may be unstable against one.", "The hull is built from a list of measured and predicted phases of these elements, in the same method. Most of those were relaxed by a learned potential and then loosely by DFT, which in a few left the potential's cell as it was.", "The formation energy leaves out zero-point energy, which matters with so much hydrogen.", "The formation energy is relative to bcc K, H₂ molecules and F₂ molecules.", "Our list of phases has no other structure of this formula, so none was compared.", "The gap in r²SCAN is typically 20 to 30% too narrow, by our tests."], "values": {"formation_energy_eV_per_atom": -1.606, "energy_above_hull_meV_per_atom": 5, "cohesive_energy_eV_per_atom": 2.83, "band_gap_eV": 4.04, "gap_is_direct": false, "least_direct_gap_eV": 4.87, "density_g_per_cm3": 2.0, "volume_Å3_per_atom": 20.36, "magnetic_order": "none", "dimensions_of_bonding": 3, "is_polar": false, "nearest_neighbours_Å": {"K–F": 2.69, "K–H": 2.78}, "neighbours": {"K": "3 F at 2.69 Å and 3 H at 2.78 Å [KF₃H₃ octahedron]", "H": "6 K at 2.78 Å", "F": "6 K at 2.69 Å"}, "shortest_distances_of_other_pairs_Å": {"K–K": 3.74}, "lowest_mixture_of_other_formulas": [{"formula": "KF", "space_group": "Fm-3m", "share_of_atoms": 0.5, "formation_energy_eV_per_atom": -2.929, "structure_is_from": "the Materials Project"}, {"formula": "KH", "space_group": "Fm-3m", "share_of_atoms": 0.5, "formation_energy_eV_per_atom": -0.292, "structure_is_from": "the Materials Project"}], "energy_above_that_mixture_meV_per_atom": 5}, "structure": {"cell": {"a": 3.861, "c": 18.922}, "sites": [["K", "6c", 0, 0, 0.2459], ["H", "3a", 0, 0, 0], ["F", "3b", 0, 0, 0.5]], "relaxed_in": "r²SCAN", "before_relaxation": {"source": "a calculated one from the Alexandria database", "space_group": "R-3m", "cell": {"a": 3.909, "c": 19.204}, "sites": [["K", "6c", 0, 0, 0.247], ["H", "3a", 0, 0, 0], ["F", "3b", 0, 0, 0.5]]}}, "notes_on_the_results": {"notes": ["The relaxed crystal is itself among the listed phases, one from Alexandria.", "No moments survive from a start with parallel spins.", "The band gap is indirect, from a point near k = (0.33, 0.33, 0) to the zone-boundary point k = (0, 0, 1.5). The least direct gap lies at the zone-boundary point k = (0, 0, 1.5). Here k is in the reciprocal axes of the conventional cell."]}, "run_times": {"relaxation_and_ground_state": ["The learned potential PET-MAD, first guess at the structure, which DFT may not use (4 atoms): 12 s on 4 vCPUs (AMD EPYC).", "r²SCAN single point, 2 runs (4 atoms): 3 s (108 k-points, spin-polarised) and 6 s (500 k-points) on 4 vCPUs (Intel Xeon).", "r²SCAN relaxation (4 atoms, 108 k-points, 4 steps): 6 s on 4 vCPUs (Intel Xeon).", "r²SCAN single point with band energies, 2 runs (4 atoms, 108 k-points): 4 s (bands at 17 k-points) and 8 s (bands at 90 k-points) on 4 vCPUs (Intel Xeon).", "Together these used 2.6 vCPU-minutes."]}}